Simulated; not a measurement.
{"series": "Ions by the loss of H from SnH₃₋ₙIₙ, in the gas", "what_changes": "the number of H ligands that I replaces, n", "about": "These values are gathered from the members' own records, and the series may have further members that aren't given here. A pair of members is compared in the methods that have both. The methods disagree on it if two put it in opposite orders, each by more than any stated margin, and it's otherwise too close to tell if one is within that margin. Signs are counted likewise. A percentage is null where the mean size is within the margin. Agreement between methods doesn't show that they're right.", "quantities": [{"quantity": "the threshold at 0 K of dissociative attachment, with the electron on what is lost, in eV", "methods_and_checks": ["A threshold is the least energy that an electron has to bring for the parts at rest, with no barrier or resonance calculated, and a negative one means that the step gives out energy. Single points in PySCF, in a triple-zeta basis with diffuse functions (quadruple zeta for CCSD(T)), on ωB97X-D3(BJ) structures, with a shared spin–orbit shift and, unless the value is vertical, zero-point energy. A member may never have been made. Each ion has the lowest form that any start reached. Other isomers weren't searched for, and may lie lower. Thresholds of attachment aren't checked against measurements."], "members": [{"member": "e⁻ + SnH3 → SnH2 + H⁻", "ωB97M-V": 1.27, "PBE0-D3(BJ)": 1.45, "r²SCAN-D4": 1.48, "B2GP-PLYP-D3(BJ)": 1.43, "CCSD(T)": 1.29}, {"member": "e⁻ + SnH2I → SnHI + H⁻", "ωB97M-V": 0.88, "PBE0-D3(BJ)": 1.02, "r²SCAN-D4": 1.03, "B2GP-PLYP-D3(BJ)": 0.98, "CCSD(T)": 0.87}, {"member": "e⁻ + SnHI2 → SnI2 + H⁻", "ωB97M-V": 0.49, "PBE0-D3(BJ)": 0.61, "r²SCAN-D4": 0.61, "B2GP-PLYP-D3(BJ)": 0.55, "CCSD(T)": 0.47}], "agreement": {"margin": 0.05, "all methods": {"on_each_member's_sign": {"agree": 3, "disagree": 0}, "on_each_pair's_order": {"agree": 3, "disagree": 0}}, "PBE0-D3(BJ) against ωB97M-V": {"on_each_member's_sign": {"agree": 3, "disagree": 0}, "on_each_pair's_order": {"agree": 3, "disagree": 0}, "mean_difference": 0.147, "mean_absolute_difference_as_percent_of_the_mean_size": 16.7, "mean_absolute_difference_in_changes_between_members_as_percent_of_their_mean_size": 7.7}, "r²SCAN-D4 against ωB97M-V": {"on_each_member's_sign": {"agree": 3, "disagree": 0}, "on_each_pair's_order": {"agree": 3, "disagree": 0}, "mean_difference": 0.16, "mean_absolute_difference_as_percent_of_the_mean_size": 18.2, "mean_absolute_difference_in_changes_between_members_as_percent_of_their_mean_size": 11.5}, "B2GP-PLYP-D3(BJ) against ωB97M-V": {"on_each_member's_sign": {"agree": 3, "disagree": 0}, "on_each_pair's_order": {"agree": 3, "disagree": 0}, "mean_difference": 0.107, "mean_absolute_difference_as_percent_of_the_mean_size": 12.1, "mean_absolute_difference_in_changes_between_members_as_percent_of_their_mean_size": 12.8}, "CCSD(T) against ωB97M-V": {"on_each_member's_sign": {"agree": 3, "disagree": 0}, "on_each_pair's_order": {"agree": 3, "disagree": 0}, "mean_difference": -0.00333, "mean_absolute_difference_as_percent_of_the_mean_size": 1.9, "mean_absolute_difference_in_changes_between_members_as_percent_of_their_mean_size": 5.1}}}, {"quantity": "the threshold at 0 K of dissociative ionisation, in eV", "methods_and_checks": ["A threshold is the least energy that an electron has to bring for the parts at rest, with no barrier or resonance calculated, and a negative one means that the step gives out energy. Single points in PySCF, in a triple-zeta basis with diffuse functions (quadruple zeta for CCSD(T)), on ωB97X-D3(BJ) structures, with a shared spin–orbit shift and, unless the value is vertical, zero-point energy. A member may never have been made. Each ion has the lowest form that any start reached. Other isomers weren't searched for, and may lie lower. The check that follows covers only the members that are marked as within it. On 16 measured thresholds of dissociative ionisation (of halomethanes, three hydrides and three carbonyls), ωB97M-V is off by a mean of 0.25 eV (2.1%), which passes the limit of 3% that was set beforehand, as do its trends."], "members": [{"member": "e⁻ + SnH3 → SnH2⁺ (as loosely held pieces) + H + 2 e⁻", "note": "SnH2⁺ has 2 stretched or broken Sn–H bonds (2.47 Å) and 1 new H–H contact at a bonding distance (0.76 Å). Without the long bonds, its pieces are Sn (Hirshfeld charge +0.86) and H2 (Hirshfeld charge +0.14). So this value isn't comparable with an intact ion's.", "ωB97M-V": 9.75, "PBE0-D3(BJ)": 9.78, "r²SCAN-D4": 9.97, "B2GP-PLYP-D3(BJ)": 9.56, "CCSD(T)": 9.76}, {"member": "e⁻ + SnH2I → SnHI⁺ + H + 2 e⁻", "ωB97M-V": 10.33, "PBE0-D3(BJ)": 10.2, "r²SCAN-D4": 10.26, "B2GP-PLYP-D3(BJ)": 10.14, "CCSD(T)": 10.31}, {"member": "e⁻ + SnHI2 → SnI2⁺ (rearranged) + H + 2 e⁻", "note": "SnI2⁺ has 1 new I–I contact at a bonding distance (3.15 Å). So this value isn't comparable with an intact ion's.", "ωB97M-V": 9.99, "PBE0-D3(BJ)": 9.82, "r²SCAN-D4": 9.94, "B2GP-PLYP-D3(BJ)": 9.71, "CCSD(T)": 9.95}], "agreement": {"margin": 0.05, "all methods": {"on_each_member's_sign": {"agree": 3, "disagree": 0}, "on_each_pair's_order": {"agree": 2, "disagree": 0, "too_close_to_tell": 1}}, "PBE0-D3(BJ) against ωB97M-V": {"on_each_member's_sign": {"agree": 3, "disagree": 0}, "on_each_pair's_order": {"agree": 2, "disagree": 0, "too_close_to_tell": 1}, "mean_difference": -0.09, "mean_absolute_difference_as_percent_of_the_mean_size": 1.1, "mean_absolute_difference_in_changes_between_members_as_percent_of_their_mean_size": 34.5}, "r²SCAN-D4 against ωB97M-V": {"on_each_member's_sign": {"agree": 3, "disagree": 0}, "on_each_pair's_order": {"agree": 2, "disagree": 0, "too_close_to_tell": 1}, "mean_difference": 0.0333, "mean_absolute_difference_as_percent_of_the_mean_size": 1.1, "mean_absolute_difference_in_changes_between_members_as_percent_of_their_mean_size": 50.0}, "B2GP-PLYP-D3(BJ) against ωB97M-V": {"on_each_member's_sign": {"agree": 3, "disagree": 0}, "on_each_pair's_order": {"agree": 3, "disagree": 0}, "mean_difference": -0.22, "mean_absolute_difference_as_percent_of_the_mean_size": 2.2, "mean_absolute_difference_in_changes_between_members_as_percent_of_their_mean_size": 15.5}, "CCSD(T) against ωB97M-V": {"on_each_member's_sign": {"agree": 3, "disagree": 0}, "on_each_pair's_order": {"agree": 3, "disagree": 0}, "mean_difference": -0.0167, "mean_absolute_difference_as_percent_of_the_mean_size": 0.2, "mean_absolute_difference_in_changes_between_members_as_percent_of_their_mean_size": 8.6}}}, {"quantity": "the threshold at 0 K of dissociative attachment, with the electron on what remains, in eV", "methods_and_checks": ["A threshold is the least energy that an electron has to bring for the parts at rest, with no barrier or resonance calculated, and a negative one means that the step gives out energy. Single points in PySCF, in a triple-zeta basis with diffuse functions (quadruple zeta for CCSD(T)), on ωB97X-D3(BJ) structures, with a shared spin–orbit shift and, unless the value is vertical, zero-point energy. A member may never have been made. Each ion has the lowest form that any start reached. Other isomers weren't searched for, and may lie lower. Thresholds of attachment aren't checked against measurements."], "members": [{"member": "e⁻ + SnH3 → SnH2⁻ + H", "ωB97M-V": 0.9, "PBE0-D3(BJ)": 0.8, "r²SCAN-D4": 0.81, "B2GP-PLYP-D3(BJ)": 0.83, "CCSD(T)": 0.84}, {"member": "e⁻ + SnH2I → SnHI⁻ + H", "ωB97M-V": 0.04, "PBE0-D3(BJ)": -0.02, "r²SCAN-D4": 0.02, "B2GP-PLYP-D3(BJ)": -0.04, "CCSD(T)": 0.0}, {"member": "e⁻ + SnHI2 → SnI2⁻ + H", "ωB97M-V": -0.69, "PBE0-D3(BJ)": -0.72, "r²SCAN-D4": -0.66, "B2GP-PLYP-D3(BJ)": -0.78, "CCSD(T)": -0.72}], "agreement": {"margin": 0.05, "all methods": {"on_each_member's_sign": {"agree": 2, "disagree": 0, "too_close_to_tell": 1}, "on_each_pair's_order": {"agree": 3, "disagree": 0}}, "PBE0-D3(BJ) against ωB97M-V": {"on_each_member's_sign": {"agree": 2, "disagree": 0, "too_close_to_tell": 1}, "on_each_pair's_order": {"agree": 3, "disagree": 0}, "mean_difference": -0.0633, "mean_absolute_difference_as_percent_of_the_mean_size": 11.7, "mean_absolute_difference_in_changes_between_members_as_percent_of_their_mean_size": 4.4}, "r²SCAN-D4 against ωB97M-V": {"on_each_member's_sign": {"agree": 2, "disagree": 0, "too_close_to_tell": 1}, "on_each_pair's_order": {"agree": 3, "disagree": 0}, "mean_difference": -0.0267, "mean_absolute_difference_as_percent_of_the_mean_size": 8.6, "mean_absolute_difference_in_changes_between_members_as_percent_of_their_mean_size": 7.5}, "B2GP-PLYP-D3(BJ) against ωB97M-V": {"on_each_member's_sign": {"agree": 2, "disagree": 0, "too_close_to_tell": 1}, "on_each_pair's_order": {"agree": 3, "disagree": 0}, "mean_difference": -0.08, "mean_absolute_difference_as_percent_of_the_mean_size": 14.7, "mean_absolute_difference_in_changes_between_members_as_percent_of_their_mean_size": 1.3}, "CCSD(T) against ωB97M-V": {"on_each_member's_sign": {"agree": 2, "disagree": 0, "too_close_to_tell": 1}, "on_each_pair's_order": {"agree": 3, "disagree": 0}, "mean_difference": -0.0433, "mean_absolute_difference_as_percent_of_the_mean_size": 8.0, "mean_absolute_difference_in_changes_between_members_as_percent_of_their_mean_size": 1.9}}}]}